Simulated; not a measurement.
{"formula": "Pd5SnGe", "space_group": "P4/mmm", "property": "relaxed structure and formation energy", "method": {"name": "r²SCAN", "program": "dft", "known_error": "On alloys and other crystals with few anions or none in our tests, it missed measured formation enthalpies by 0.05 eV per atom and volumes by 1.5% on average. Its competing phases and elements may have used any of our builds. Put on one zero, their energies agreed within 0.13 meV per atom in nine of ten, but about one magnetic run in fifty ended in another state."}, "notes": ["A learned potential took the relaxation's first steps, and DFT finished it. No distortion of lower symmetry was looked for, except any that an order of spins or orbitals brings, so the crystal may be unstable against one.", "The values with spin–orbit coupling rest on a further run, with no atom moved. All the others leave it out.", "The hull is built from a list of measured and predicted phases of these elements, in the same method. Most of those were relaxed by a learned potential and then loosely by DFT, which in a few left the potential's cell as it was.", "In our tests the cohesive energies of 22 transition metals missed by 0.4 eV per atom on average, and a compound carries its elements' errors in proportion.", "The states at the Fermi level are averaged over about 0.1 eV.", "A label such as Pd1 counts that element's sites, in the structure's order.", "The formation energy is relative to fcc Pd (ferromagnetic in r²SCAN, unlike the real metal; the moments lower that metal by about 10 meV per Pd atom), grey Sn and diamond Ge.", "Our list of phases has no other structure of this formula, so none was compared.", "r²SCAN puts grey tin, the reference for Sn, about 0.1 eV per atom too far below white tin, the metal (against the real difference in Mehl et al., arXiv:2010.07168). So a metal's formation energy can be about 0.1 eV too high for each Sn atom, as our fit to measured intermetallics also finds, with a wide scatter. That changes its energy above the hull only where elemental Sn is a competing phase."], "structure": {"cell": {"a": 4.014, "c": 6.996}, "sites": [["Pd", "1a", 0, 0, 0], ["Pd", "4i", 0, 0.5, 0.2871], ["Sn", "1c", 0.5, 0.5, 0], ["Ge", "1b", 0, 0, 0.5]], "relaxed_in": "r²SCAN", "before_relaxation": {"source": "a calculated one from the Open Quantum Materials Database", "space_group": "P4/mmm", "cell": {"a": 4.059, "c": 7.062}, "sites": [["Pd", "1a", 0, 0, 0], ["Pd", "4i", 0, 0.5, 0.2871], ["Sn", "1c", 0.5, 0.5, 0], ["Ge", "1b", 0, 0, 0.5]]}}, "values": {"formation_energy_eV_per_atom": -0.523, "energy_above_hull_meV_per_atom": 0, "cohesive_energy_eV_per_atom": 4.47, "band_gap_eV": 0.0, "states_at_fermi_level_per_eV_per_atom": 0.16, "unenhanced_sommerfeld_coefficient_mJ_per_K2_per_mol_of_atoms": 0.38, "density_g_per_cm3": 10.66, "volume_Å3_per_atom": 16.1, "magnetic_order": "none", "formation_energy_with_spin_orbit_eV_per_atom": -0.517, "band_gap_with_spin_orbit_eV": 0.0, "states_at_fermi_level_with_spin_orbit_per_eV_per_atom": 0.16, "dimensions_of_bonding": 3, "is_polar": false, "nearest_neighbours_Å": {"Pd–Ge": 2.5, "Pd–Sn": 2.84}, "neighbours": {"Pd1": "4 Sn at 2.84 Å and 8 Pd at 2.84 Å [cuboctahedron]", "Pd2": "2 Ge at 2.50 Å (107° apart), 7 Pd (6 at 2.84 and 1 at 2.98 Å) and 2 Sn at 2.84 Å", "Sn": "12 Pd at 2.84 Å [cuboctahedron]", "Ge": "8 Pd at 2.50 Å [cube]"}, "lowest_mixture_of_other_formulas": [{"formula": "Pd3Sn", "space_group": "Pm-3m", "share_of_atoms": 0.571, "formation_energy_eV_per_atom": -0.5, "structure_is_from": "the Materials Project"}, {"formula": "Pd2Ge", "space_group": "P-62m", "share_of_atoms": 0.429, "formation_energy_eV_per_atom": -0.522, "structure_is_from": "the Materials Project"}], "energy_above_that_mixture_meV_per_atom": -14}, "notes_on_the_results": {"notes": ["The relaxed crystal is itself among the listed phases, one built by analogy with a form of Pd₅SnSi.", "No lower state came from starting with parallel spins."]}, "run_times": {"relaxation_and_ground_state": ["The learned potential PET-MAD, first guess at the structure, which DFT may not use (7 atoms): 18 s on 4 vCPUs (AMD EPYC).", "r²SCAN single point, 5 runs (7 atoms): from 6 s (294 k-points, light settings) to 12 s (720 k-points) on 4 vCPUs (AMD EPYC), summing to 45 s.", "r²SCAN relaxation (7 atoms, 384 k-points, 6 steps): 14 s on 4 vCPUs (AMD EPYC).", "r²SCAN single point with band energies (7 atoms, 384 k-points, bands at 193 k-points): 14 s on 4 vCPUs (AMD EPYC).", "r²SCAN single point with density of states (7 atoms, 245 k-points, 1,960-point k-mesh for the density of states): 13 s on 4 vCPUs (AMD EPYC).", "r²SCAN+SOC single point with density of states (7 atoms, 245 k-points, 1,960-point k-mesh for the density of states): 16 s on 16 vCPUs (AMD EPYC).", "Together these used 11 vCPU-minutes."]}}